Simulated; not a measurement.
{"formula": "Gd5Sn3", "space_group": "P6_3/mcm", "property": "relaxed structure and formation energy", "method": {"name": "r²SCAN", "program": "dft", "known_error": "On alloys and other crystals with few anions or none in our tests, it missed measured formation enthalpies by 0.05 eV per atom and volumes by 1.5% on average. Its competing phases and elements may have used any of our builds. Put on one zero, their energies agreed within 0.13 meV per atom in nine of ten, but about one magnetic run in fifty ended in another state."}, "notes": ["A learned potential took the relaxation's first steps, and DFT finished it. No distortion of lower symmetry was looked for, except any that an order of spins or orbitals brings, so the crystal may be unstable against one.", "The values with spin–orbit coupling rest on a further run, with no atom moved and the spins started along c. All the others leave it out.", "The hull is built from a list of measured and predicted phases of these elements, in the same method. Most of those were relaxed by a learned potential and then loosely by DFT, which in a few left the potential's cell as it was.", "The states at the Fermi level are averaged over about 0.1 eV.", "A label such as Gd1 counts that element's sites, in the structure's order.", "The formation energy is relative to ferromagnetic hcp Gd and grey Sn.", "r²SCAN puts grey tin, the reference for Sn, about 0.1 eV per atom too far below white tin, the metal (against the real difference in Mehl et al., arXiv:2010.07168). So a metal's formation energy can be about 0.1 eV too high for each Sn atom, as our fit to measured intermetallics also finds, with a wide scatter. That changes its energy above the hull only where elemental Sn is a competing phase.", "r²SCAN can choose the wrong magnetic order in a metal."], "structure": {"cell": {"a": 9.147, "c": 6.561}, "sites": [["Gd", "4d", "1/3", "2/3", 0], ["Gd", "6g", 0.2599, 0, 0.25], ["Sn", "6g", 0.616, 0, 0.25]], "relaxed_in": "r²SCAN", "before_relaxation": {"source": "a calculated one from the Open Quantum Materials Database", "space_group": "P6_3/mcm", "cell": {"a": 9.049, "c": 6.621}, "sites": [["Gd", "4d", "1/3", "2/3", 0], ["Gd", "6g", 0.2398, 0, 0.25], ["Sn", "6g", 0.6059, 0, 0.25]]}}, "values": {"formation_energy_eV_per_atom": -0.823, "energy_above_hull_meV_per_atom": 20, "cohesive_energy_eV_per_atom": 4.56, "band_gap_eV": 0.0, "states_at_fermi_level_per_eV_per_atom": 0.29, "unenhanced_sommerfeld_coefficient_mJ_per_K2_per_mol_of_atoms": 0.69, "density_g_per_cm3": 7.98, "volume_Å3_per_atom": 29.71, "magnetic_order": "ferromagnetic", "kind_of_order_is_decided_in_this_method": true, "net_moment_μB_per_formula_unit": 38.07, "formation_energy_with_spin_orbit_eV_per_atom": -0.826, "band_gap_with_spin_orbit_eV": 0.0, "states_at_fermi_level_with_spin_orbit_per_eV_per_atom": 0.3, "dimensions_of_bonding": 3, "is_polar": false, "nearest_neighbours_Å": {"Gd–Sn": 3.1, "Gd–Gd": 3.28}, "neighbours": {"Gd1": "8 Gd (2 at 3.28 and 6 at 3.81 Å) and 6 Sn at 3.28 Å", "Gd2": "5 Sn (2 at 3.10, 1 at 3.26 and 2 at 3.47 Å) and 4 Gd at 3.81 Å", "Sn": "9 Gd at 3.10 to 3.47 Å"}, "shortest_distances_of_other_pairs_Å": {"Sn–Sn": 3.91}, "lowest_mixture_of_other_formulas": [{"formula": "Gd4Sn3", "space_group": "I-43d", "share_of_atoms": 0.7, "formation_energy_eV_per_atom": -0.816, "structure_is_by_analogy": true}, {"formula": "Gd3Sn", "space_group": "Pm-3m", "share_of_atoms": 0.3, "formation_energy_eV_per_atom": -0.542, "structure_is_by_analogy": true}], "energy_above_that_mixture_meV_per_atom": -89}, "notes_on_the_results": {"notes": ["The crystal lies 20 meV per atom above another structure of this formula, one built by analogy with a form of Ce₅Sn₃, in space group I4/mcm. That structure has a formation energy of −0.842 eV per atom and 28.8 Å³ per atom, and is listed with 16 atoms in its primitive cell. On its own mesh of k-points, that structure's gap is zero in r²SCAN.", "It has no gap, as the valence and conduction bands overlap, by at least 0.52 eV.", "With spin–orbit coupling it has no gap, as the valence and conduction bands, of both spins together, overlap by at least 0.46 eV. Without it there is none, as they overlap by at least 0.48 eV. The two overlaps come from different k-points, so a change in them needn't all be the coupling's."]}, "run_times": {"relaxation_and_ground_state": ["r²SCAN single point (16 atoms, 36 k-points, spin-polarised): 44 s on 4 vCPUs (Intel Xeon).", "r²SCAN single point, 13 runs (spin-polarised): from 16 s (16 atoms, 150 k-points, light settings) to 1.8 min (32 atoms, 108 k-points, light settings) on 16 vCPUs (AMD EPYC), summing to 9.5 min.", "r²SCAN relaxation, 2 runs (16 atoms, 96 k-points, spin-polarised): 34 s (5 steps) and 40 s (6 steps) on 16 vCPUs (AMD EPYC).", "r²SCAN single point with band energies, 4 runs (16 atoms, 288 k-points, spin-polarised): from 58 s (bands at 21 k-points) to 82 s (bands at 167 k-points) on 16 vCPUs (AMD EPYC), summing to 4.5 min.", "r²SCAN single point with density of states (16 atoms, 80 k-points, 640-point k-mesh for the density of states, spin-polarised): 30 s on 16 vCPUs (AMD EPYC).", "r²SCAN+SOC single point with density of states (16 atoms, 80 k-points, 640-point k-mesh for the density of states): 98 s on 16 vCPUs (AMD EPYC).", "r²SCAN+SOC single point with band energies (16 atoms, 80 k-points, bands at 17 k-points): 61 s on 16 vCPUs (AMD EPYC).", "Together these used 5.0 vCPU-hours."]}}